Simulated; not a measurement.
{"material": "MoSSe (Se–Mo–S from the bottom) on WSe₂, antiparallel", "series": ["One layer on WSe₂, antiparallel, on a common lattice: the upper layer changes", "MoSSe (Se–Mo–S from the bottom) on one layer, antiparallel, on a common lattice: the lower layer changes"], "method": "Plane-wave PAW DFT in VASP, with static nuclei and a dipole correction, for a free-standing stack. It's relaxed in r²SCAN+rVV10 at 380 eV and 12×12 k-points, and again in each of rev-vdW-DF2, optB86b-vdW and LDA, on that method's own lattice. The layers are strained to one lattice, at which their tensions cancel, so there is no moiré. HSE06-D3(BJ) gives single points on the r²SCAN+rVV10 structures, at 350 eV and 9×9 k-points. The RPA is a single point on PBEsol's orbitals at the r²SCAN+rVV10 structures, at 350 eV and 6×6 k-points in a cell 21 Å high, extrapolated from a response of up to 150 eV, without its long-wave term. Levels are generalised Kohn–Sham ones, on the mesh and the lines of symmetry, or for HSE06 on its mesh and at the main method's edges and valleys. Spin–orbit coupling is left out unless it's named, and starts with spin were tried in r²SCAN+rVV10. Each layer's type of structure is assumed, and it may never have been made in that form. The whole upper layer is shifted along the cell's long diagonal, and at each shift only its mean place in the plane is held. Each stacking keeps its symmetry, which in the hollows is threefold. Barriers and stresses are read from a Fourier series through those energies and slopes. Real bilayers switch by moving their walls, so the barrier gives no coercive field. The FFT grids are set by hand, so that compared runs share them, and VASP warns wherever one is under its accurate size.", "definitions": "In the eclipsed stacking the facing anions lie over each other, and the hollow ones are a third and two thirds of the cell's long diagonal from it. A stacking's letters are its planes' sites from the bottom, with capitals for the anions and a space between layers. Two layers are parallel if the sites run the same way from the first plane of each to its second. The binding energy is against the layers alone on the same lattice, per area of one interface, and a spacing is between the facing planes of atoms. The potential's step is the electrostatic potential in the vacuum above less that below, and so is positive where the dipole points up. An electron's vacuum level is that much higher below than above. The polarisation is the dipole per area, which is ε₀ times the step. The moved electrons are those that cross the middle of a gap as the layers are put together.", "known_errors": ["Against measurements, r²SCAN+rVV10's mean absolute error, as a share of their mean, is 16% for the steps of BN's and four dichalcogenides' parallel stacks of 2 to 6 layers (chiefly Wang et al., arXiv:2108.07659, and Cao et al., arXiv:2407.20303; 14 values, mostly too low; 18% in changes between like cases, with 13 of 16 the right way; mark met); 2.8% for a BN bilayer's steps up to 1.7 GPa (arXiv:2609.30491; 5 values, mostly too high; 13% in changes between like cases, with 10 of 10 the right way; mark met); 6% for the splittings at K between the layers of WSe₂ (2 values; 36% in changes between like cases, with 1 of 1 the right way; mark met); 7% for bilayers' shear modes (10 values, mostly too low; 29% in changes between like cases, with 4 of 4 the right way; mark met); 6% for their breathing modes (7 values, mostly too low; 48% in changes between like cases, with 5 of 5 the right way; mark met); 51% for a shear wall's width in WS₂ (Weston et al., arXiv:1911.12664, who don't define it; 1 value, too high; mark missed); 0.3% for hexagonal layers' lattice constants, against their bulk crystals' (11 values, mostly too high; 2.2% in changes between like cases, with 53 of 53 the right way; mark met); 1.6% for the distances between layers' middles, against their bulk crystals' (13 values, mostly too high; 3.4% in changes between like cases, with 67 of 67 the right way; mark met). The marks are our own, and were set beforehand.", "Barriers and binding energies weren't checked against measurements. In an early sample of these bilayers, the bridge's energy differs from the RPA's by 6% (40 cases, and 30% at worst) in r²SCAN+rVV10, and by 77% (40 cases, mostly above, and 124% at worst) in HSE06-D3(BJ). Neither the RPA nor HSE06-D3(BJ) has its own spacings, on which that energy depends steeply.", "The LDA has no long-range dispersion. Its binding energies in an early sample of bilayers differ from r²SCAN+rVV10's by 34% (144 cases, mostly below, and 50% at worst).", "In an early sample, Quantum ESPRESSO differs from VASP by 7% (47 cases, mostly below, and at worst −9.9 against +1.9 mV) in the step, and 11% (56 cases, mostly below, and 18% at worst) in the bridge's energy. Each such percentage is the sum of the differences' sizes over the sum of the values'. A later case can differ by more than the sample's worst.", "A Janus layer's own step differs between the codes through Quantum ESPRESSO's potentials, which were made for PBE. In one MoSSe layer its step is 11% under VASP's with PseudoDojo's and 5% over with SG15's, while harder potentials move VASP's by under 2%.", "Band edges and gaps weren't checked against measurements. These methods' gaps, HSE06's included, are usually under a free layer's quasiparticle gap."], "layers_from_the_bottom": [{"layer": "WSe₂", "structure": "trigonal prismatic (H)", "r²SCAN+rVV10": {"own_lattice_constant_A": 3.303, "strain_percent": -1.04, "size_of_its_own_step_V": 0.0}}, {"layer": "MoSSe (Se–Mo–S from the bottom)", "structure": "trigonal prismatic (H)", "r²SCAN+rVV10": {"own_lattice_constant_A": 3.236, "strain_percent": 1.03, "size_of_its_own_step_V": 0.732}}], "symmetry": "The two hollow stackings aren't related by symmetry, so they can differ in energy, and their dipoles needn't be opposite.", "lattice_constant_A": {"r²SCAN+rVV10": 3.269, "rev-vdW-DF2": 3.263, "optB86b-vdW": 3.26, "LDA": 3.216}, "binding_energy_in_the_lower_hollow_meV_per_A2": {"r²SCAN+rVV10": 21.9, "LDA": 13.64}, "stackings": {"first hollow": {"sites": "AbA BaB", "spacing_A": {"r²SCAN+rVV10": 3.279, "rev-vdW-DF2": 3.181, "optB86b-vdW": 3.192, "LDA": 3.066}, "potential's_step_mV": {"r²SCAN+rVV10": -763.0, "rev-vdW-DF2": -775.5, "optB86b-vdW": -779.6, "LDA": -755.3, "HSE06-D3(BJ)": -797.3}, "upward_force_left_on_the_upper_layer_eV_per_A_per_cell": {"HSE06-D3(BJ)": -0.161}, "electrons_moved_up_1e12_per_cm2": {"r²SCAN+rVV10": [0.93]}, "shear_mode_of_rigid_layers_per_cm": {"r²SCAN+rVV10": 17.0, "optB86b-vdW": 18.1, "LDA": 20.8}, "breathing_mode_of_rigid_layers_per_cm": {"r²SCAN+rVV10": 29.2, "rev-vdW-DF2": 30.6, "optB86b-vdW": 30.1, "LDA": 31.7}, "gap_eV": {"r²SCAN+rVV10": 1.275, "rev-vdW-DF2": 1.263, "rev-vdW-DF2 with spin–orbit coupling": 1.02, "optB86b-vdW": 1.283, "LDA": 1.218, "HSE06": 1.652}, "valence_and_conduction_edges_against_the_vacuum_above_eV": {"r²SCAN+rVV10": [-6.003, -4.728], "rev-vdW-DF2": [-6.027, -4.764], "rev-vdW-DF2 with spin–orbit coupling": [-5.837, -4.817], "optB86b-vdW": [-5.991, -4.708], "LDA": [-5.997, -4.779], "HSE06": [-6.238, -4.587]}, "their_places": {"r²SCAN+rVV10": ["Γ, with 28% and 72% on the layers from the bottom", "K, with 0% and 100% on the layers from the bottom"], "rev-vdW-DF2 with spin–orbit coupling": ["K, with 98% and 2% on the layers from the bottom", "0.55 of the way from Γ to K, with 53% and 47% on the layers from the bottom"], "HSE06": ["K, with 96% and 4% on the layers from the bottom", "K, with 0% and 100% on the layers from the bottom"]}}, "second hollow": {"sites": "AbA CbC", "energy_over_the_first_hollow_meV_per_cell": {"r²SCAN+rVV10": 23.35, "LDA": 39.23, "HSE06-D3(BJ)": 37.38, "RPA@PBEsol": 24.56}, "spacing_A": {"r²SCAN+rVV10": 3.394, "rev-vdW-DF2": 3.313, "optB86b-vdW": 3.326, "LDA": 3.263}, "potential's_step_mV": {"r²SCAN+rVV10": -753.7, "rev-vdW-DF2": -765.3, "optB86b-vdW": -769.7, "LDA": -740.5, "HSE06-D3(BJ)": -789.3}, "upward_force_left_on_the_upper_layer_eV_per_A_per_cell": {"HSE06-D3(BJ)": -0.142}, "electrons_moved_up_1e12_per_cm2": {"r²SCAN+rVV10": [0.65]}, "shear_mode_of_rigid_layers_per_cm": {"r²SCAN+rVV10": 10.8, "optB86b-vdW": 10.8, "LDA": 9.7}, "breathing_mode_of_rigid_layers_per_cm": {"r²SCAN+rVV10": 26.2, "rev-vdW-DF2": 26.5, "optB86b-vdW": 26.3, "LDA": 24.3}, "gap_eV": {"r²SCAN+rVV10": 1.299, "rev-vdW-DF2": 1.285, "rev-vdW-DF2 with spin–orbit coupling": 1.053, "optB86b-vdW": 1.292, "LDA": 1.366, "HSE06": 1.643}, "valence_and_conduction_edges_against_the_vacuum_above_eV": {"r²SCAN+rVV10": [-6.03, -4.731], "rev-vdW-DF2": [-6.044, -4.759], "rev-vdW-DF2 with spin–orbit coupling": [-5.82, -4.767], "optB86b-vdW": [-5.996, -4.704], "LDA": [-6.067, -4.701], "HSE06": [-6.232, -4.59]}, "their_places": {"r²SCAN+rVV10": ["Γ, with 26% and 74% on the layers from the bottom", "K, with 0% and 100% on the layers from the bottom"], "rev-vdW-DF2 with spin–orbit coupling": ["K, with 99% and 1% on the layers from the bottom", "K, with 0% and 100% on the layers from the bottom"], "HSE06": ["K, with 100% and 0% on the layers from the bottom", "K, with 0% and 100% on the layers from the bottom"]}}, "bridge": {"sites": "midway between the hollows", "energy_over_the_first_hollow_meV_per_cell": {"r²SCAN+rVV10": 23.47, "LDA": 33.88, "HSE06-D3(BJ)": 41.09, "RPA@PBEsol": 24.66}, "spacing_A": {"r²SCAN+rVV10": 3.42, "LDA": 3.27}, "potential's_step_mV": {"r²SCAN+rVV10": -755.1, "LDA": -742.5, "HSE06-D3(BJ)": -790.1}, "upward_force_left_on_the_upper_layer_eV_per_A_per_cell": {"HSE06-D3(BJ)": -0.142}}, "eclipsed": {"sites": "AbA AcA", "energy_over_the_first_hollow_meV_per_cell": {"r²SCAN+rVV10": 70.41, "LDA": 73.4, "HSE06-D3(BJ)": 132.91}, "spacing_A": {"r²SCAN+rVV10": 3.849, "rev-vdW-DF2": 3.761, "optB86b-vdW": 3.767, "LDA": 3.765}, "potential's_step_mV": {"r²SCAN+rVV10": -742.8, "rev-vdW-DF2": -753.1, "optB86b-vdW": -757.3, "LDA": -727.0, "HSE06-D3(BJ)": -779.5}, "upward_force_left_on_the_upper_layer_eV_per_A_per_cell": {"HSE06-D3(BJ)": -0.119}}}, "sliding_between_the_hollows": {"change_in_the_step_from_the_first_to_the_second_mV": {"r²SCAN+rVV10": 9.3, "rev-vdW-DF2": 10.2, "optB86b-vdW": 9.9, "LDA": 14.8, "HSE06-D3(BJ)": 7.9}, "half_the_change_in_polarisation_pC_per_m": {"r²SCAN+rVV10": 0.041, "rev-vdW-DF2": 0.045, "optB86b-vdW": 0.044, "LDA": 0.066, "HSE06-D3(BJ)": 0.035}, "methods_agree_on_that_change's_sign": "yes", "methods_agree_on_the_lower_hollow": "yes", "barrier_from_the_lower_hollow_meV_per_cell": {"r²SCAN+rVV10": 26.35, "LDA": 40.5}, "barrier_from_the_lower_hollow_meV_per_A2": {"r²SCAN+rVV10": 2.847, "LDA": 4.521}, "barrier_from_the_higher_hollow_meV_per_cell": {"r²SCAN+rVV10": 2.99, "LDA": 1.27}, "largest_shear_stress_out_of_the_lower_hollow_MPa": {"r²SCAN+rVV10": 587.0, "LDA": 877.0}}, "r²SCAN+rVV10_along_the_long_diagonal": {"shift_from_the_eclipsed_stacking_A": [0.0, 0.944, 1.887, 2.359, 2.831, 3.303, 3.774, 4.718], "energy_meV_per_cell": [70.41, 45.09, 0.0, 10.5, 23.47, 26.05, 23.35, 49.63], "spacing_A": [3.849, 3.616, 3.279, 3.339, 3.42, 3.424, 3.394, 3.644], "potential's_step_mV": [-742.8, -748.9, -763.0, -759.7, -755.1, -753.3, -753.7, -747.4]}, "second_code": {"method": "rev-vdW-DF2 in Quantum ESPRESSO, with PseudoDojo's norm-conserving potentials at 90 Ry, on VASP's structures", "bridge's_energy_over_the_first_hollow_meV_per_cell": {"Quantum ESPRESSO": 22.62}, "first_hollow's_step_mV": {"VASP": -775.5, "Quantum ESPRESSO": -707.8}}, "r²SCAN+rVV10_structure_in_the_first_hollow": {"cell_A": [[2.8308, -1.6344, 0.0], [2.8308, 1.6344, 0.0], [0.0, 0.0, 24.0]], "fractional_positions": {"Se": "0.0000 0.0000 0.2950; 0.0000 0.0000 0.4350; 0.3333 0.3333 0.5717", "W": "0.3333 0.3333 0.3650", "Mo": "0.0000 0.0000 0.6418", "S": "0.3333 0.3333 0.7050"}}, "run_times": ["rev-vdW-DF2 single point in Quantum ESPRESSO, 3 runs (6 atoms): 343 to 365 s each on 16 vCPUs (AMD EPYC)."]}